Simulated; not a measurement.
{"step": "Rh(C2H4)2(Cp)* → Rh(cyclo[CCHCHCHCH])(C2H4)2* + H*", "covered_by": "CO*, 13 in the cell, or 7.3 a nm²", "abbreviations": {"Cp": "cyclopentadienyl, C5H5"}, "face": "Rh(211)", "about": "Part of a network of reactions for the thermal atomic layer deposition of Rh on itself. The slab was cut from the crystal at rev-vdW-DF2's lattice (a = 3.811 Å), and is 8.4 Å thick, with its lowest 50% of atoms held. It has (111) terraces three atoms wide, between (100) steps. In rev-vdW-DF2's tests of this slab with Cl, CO and an adatom, a finer k-mesh than the energies' moved an energy of adsorption by up to 0.02 eV (1.3%), a wider cell (where the site was the same) by 0.006 eV (0.4%), and more held layers by 0.03 eV (1.7%), where the percentages are of those energies' mean size. The clean slab has no moment in rev-vdW-DF2, but r²SCAN+rVV10 has a magnetic state that is 2 meV an atom lower, which isn't used.", "method": "Plane-wave PAW DFT in our DFT code. rev-vdW-DF2 made the structures and vibrations, from starts that learned potentials proposed, and r²SCAN+rVV10, optB88-vdW and RPBE are single points on those structures. optB88-vdW is close kin to rev-vdW-DF2, so their agreement shows little. RPBE has no dispersion, so it binds large fragments too weakly, to the slab and to each other. A star marks what is adsorbed. Energies are electronic, with no zero-point energy unless they say so. PET-MAD ran with D3 dispersion. The slab is Rh120, with its lowest 60 atoms held, in a cell of 1.78 nm² by 25 Å, with a dipole correction. Its k-mesh is 2×2 shifted for structures and 2×2 shifted for energies, which are extrapolated from a Gaussian smearing of 0.2 eV. Each energy had a search for lower electronic states. rev-vdW-DF2's also tested for a magnet, and the other methods have spin only where it found one. In a bond or a structure the slab's atoms are marked (s) and the layer's (l), and z is from the slab's highest atom under the layer alone. Atoms count as bonded within 1.22 times the sum of their covalent radii plus 0.1 Å, and hollows of different stacking aren't told apart. Wavenumbers are with the slab held still, so by the reduced mass the stretch of a bond to one of its atoms is too low, by up to about half where that atom is much the lighter. The layer is held still too, so the stretch of a heavy atom's bond to one of its light atoms can be several times too low. The layer's copies are spectators, and whatever the equation names is added to them. Every structure has that same count, which stay whole on the slab but are arranged anew, and its energy is taken against the layer alone, as its own search arranged it, which needn't be the lowest way. What is added can squeeze the spectators into the rest of a small cell, which can cost more than on a wide face at this coverage. Only a metal atom that is added, bare or in a complex, may bond to spectators, and not if one of its ligands is their like. Any other bond to one counts as another species, and so as another step. Whether such a layer would form, or last at a process's temperature, isn't tested here. Each reactant and product is at its lowest found, in a cell of its own with the whole layer. But Rh(C2H4)2(Cp)* was sought by landing the free molecule, so a lower form may lie behind a barrier. A path may pass through such a form, and the values still count from the given one.", "the_layer_alone_in_rev-vdW-DF2": {"copies_by_their_bonds": {"C to 2 Rh": 9, "C to 3 Rh": 4}}, "search": "The learned potential PET-MAD began 18 scans and 40 guesses with the bonds half made, tried tops in 64 further arrangements of the spectators, and refined the lowest. DFT tried 2 of its lowest paths, and a lower one may exist. Moves between sites, of the spectators too, are taken to be faster than the step.", "known_errors": ["Against 15 barriers of small molecules on Ru, Rh, Ir and NiAl, derived from measurements (three are those of functionals that match molecular beams, one of them RPBE), the mean absolute error was 0.41 eV (46% of the mean size) in rev-vdW-DF2, 0.50 (55%) in r²SCAN+rVV10, 0.35 (39%) in optB88-vdW and 0.16 (18%) in RPBE. On average rev-vdW-DF2 put the 7 from the gas 0.56 eV (77%) too low, the 5 splittings on the surface 0.29 eV (31%) too low and the 3 recombinations 0.28 eV (22%) too high. In rev-vdW-DF2, 29 differences between them of over 0.2 eV (0.87 on average) were 58% off, and 86% had the right sign. So rev-vdW-DF2 missed our pass mark (0.2 eV and 25%, with differences under 50% off and 85% right in sign). RPBE met it. Trends between faces are barely tested. No measured case had a halogen, a precursor or a large ligand, or was on Mo or a silicide.", "In all 26 whole reactions that were checked against tabulated enthalpies (of metal halides, carbonyls and RuO₄), all four methods put the way from the gaseous precursor to the film too far uphill, by a mean 1.6 to 1.9 eV a molecule (47% to 57% of the mean size). Their spread doesn't show this error, and how it's shared among the steps is unknown.", "That check is of clean faces. Among spectators only two values were checked, water's binding among O on Ru and CO's barrier to burning among O on Rh (with 0.44 of a layer, against the measured 0.5), and the mean absolute error was 0.18 eV (20% of the mean size) in rev-vdW-DF2, 0.33 (37%) in r²SCAN+rVV10, 0.18 (21%) in optB88-vdW and 0.27 (30%) in RPBE. These are too few for a pass.", "A lower arrangement may exist. A fragment that is no step's reactant has seldom had such a start.", "Of 161 random states and tops on covered faces, a search twice as long from another seed found one lower by over 0.1 eV for 29 (18%), by 1.12 eV at most, and only a higher one for 25. It found one for 1 of the 2 that had none.", "In 14 random cases with no spin in the narrower cells, VASP's r²SCAN+rVV10 gave the saddles' heights over their two ends within 0.008 eV of this program's on average (1.0% of their mean size), and 0.04 eV at worst."], "outcome": "The top is a saddle that was converged on DFT's forces, with a negative curvature along its mode. DFT relaxations from its two sides gave the structures before and after it. Those could stop at 0.05 eV/Å, so either may be a shelf and no true minimum.", "top_above_the_reactants_eV": {"covered": {"rev-vdW-DF2": 0.44, "r²SCAN+rVV10": 0.49, "optB88-vdW": 0.57, "RPBE": 0.59, "range": "0.15 eV, 29% of their mean size (0.13 eV without RPBE)"}}, "top_above_the_free_molecule_eV": {"covered": {"rev-vdW-DF2": -1.12, "r²SCAN+rVV10": -1.73, "optB88-vdW": -0.9, "RPBE": 3.2, "range": "4.93 eV, 284% of their mean size (0.83 eV without RPBE)", "signs": "differ, but only by RPBE's"}}, "entrance": "PET-MAD pressed the molecule through the layer onto the slab and lifted it off in several ways, and DFT relaxed only the highest point of the lowest one or two, with the height of its centre held and springs that keep its bonds from stretching far, which can raise it. A point whose layer then moved by over 0.8 Å is passed over, so the easiest way in may be lower. It lay 5.5 Å from the slab, and at -0.56 eV against the free molecule in rev-vdW-DF2. So no clear barrier over the gas was seen, but the potential may hide one further in. The layer moved by up to 0.3 Å in that relaxation, so a point further in may lie higher.", "rates": {"about": "By transition-state theory, at kT/h over the highest in free energy of the top and the two sides, with no tunnelling, diffusion or count of equivalent paths. Where two fragments meet, a constant is per site, and is to be multiplied by both coverages. The adsorbate's atoms vibrate harmonically on a rigid slab, with imaginary modes and those under 50 cm⁻¹ raised to that, which understates the entropy of what is loosely bound. They leave out the layer's own vibrations and the entropy of its arrangements. The products apart have no energy here, so no rise to them is counted.", "°C": [200, 300, 400], "forward": {"rev-vdW-DF2_zero_point_change_to_the_top_eV": -0.18, "rev-vdW-DF2_prefactor_over_the_top_at_300_°C_per_s": "8.8e+12", "log10_rate_constant_per_s": {"rev-vdW-DF2": [10.1, 10.7, 11.1], "r²SCAN+rVV10": [9.5, 10.2, 10.7], "optB88-vdW": [8.6, 9.5, 10.1], "RPBE": [8.5, 9.4, 10.0], "range": [1.6, 1.3, 1.1], "range_without_RPBE": [1.5, 1.2, 1.0]}}, "from_the_gas": {"about": "Of an ideal gas that is trapped at every collision, and then either leaves or takes this step, on 15 sites a nm². It assumes a free way to where the path begins, which may be a ready hole in the layer, so the real chance may be orders of magnitude lower.", "collisions_per_site_and_s_at_10_Pa": [5400.0, 4900.0, 4500.0], "log10_chance_per_collision_if_the_way_in_is_free": {"rev-vdW-DF2": [0.0, 0.0, 0.0], "r²SCAN+rVV10": [0.0, 0.0, 0.0], "optB88-vdW": [0.0, 0.0, 0.0], "RPBE": [-39.4, -33.6, -29.5], "range": [39.4, 33.6, 29.5], "range_without_RPBE": [0.0, 0.0, 0.0]}}}, "in_rev-vdW-DF2": {"apart": {"Rh(C2H4)2(Cp)*": "Rh to 5 Rh; C to 1 Rh (×5)"}, "along_the_path": {"before": {"eV_against_the_top_on_the_structures_mesh": -0.43, "parting_C18–H19_Å": 1.13, "bonded": "Rh to 5 Rh; C to 1 Rh (×4); C to 2 Rh; H to 1 Rh"}, "top": {"eV_against_the_top_on_the_structures_mesh": 0.0, "parting_C18–H19_Å": 1.64, "bonded": "Rh to 5 Rh; C to 1 Rh (×4); C to 2 Rh; H to 1 Rh"}, "after": {"eV_against_the_top_on_the_structures_mesh": -0.43, "parting_C18–H19_Å": 2.48, "bonded": "Rh to 5 Rh; C to 1 Rh (×4); C to 2 Rh; H to 3 Rh"}}, "at_the_top": {"bonds_to_the_slab_Å": {"Rh1–Rh(s)": [2.58, 2.65, 2.83, 2.96, 3.07], "C2–Rh(s)": [2.15], "C16–Rh(s)": [2.1], "C18–Rh(s)": [2.06, 2.17], "H19–Rh(s)": [1.6], "C20–Rh(s)": [2.16], "C22–Rh(s)": [2.23]}, "own_bonds_Å": {"Rh1–C5": 2.24, "C2–C5": 1.45, "Rh1–C8": 2.23, "Rh1–C11": 2.22, "C8–C11": 1.39, "Rh1–C14": 2.2, "C14–C16": 1.49, "C16–C18": 1.48, "C18–C20": 1.48, "C14–C22": 1.5, "C20–C22": 1.44}, "bader_charge_e": 0.14, "bader_charges_e": {"Rh1": 0.28, "C2": -0.12, "C5": -0.08, "C8": -0.08, "C11": -0.07, "C14": -0.06, "C16": -0.09, "C18": -0.18, "C20": -0.1, "C22": -0.08}, "work_function_eV": {"the_layer_alone": 6.81, "with_it": 6.09}, "wavenumbers_cm-1": "722i 74 105 116 146 150 156 191 193 221 238 250 270 301 304 334 349 371 397 462 483 519 573 596 617 713 737 766 776 788 803 847 886 909 921 930 950 951 968 992 1013 1027 1060 1100 1106 1176 1185 1201 1223 1250 1262 1309 1402 1406 1441 1500 1930 2989 2999 3003 3015 3019 3036 3041 3064 3082 3109 3120 3139", "to_the_nearest_spectators_Å": ["H6–O(l) 2.30", "H3–O(l) 2.49", "H17–C(l) 2.52"], "structure_Å": "Rh1 0.00 0.00 0.91; C2 -2.72 -0.97 1.89; H3 -2.93 -2.00 2.18; H4 -3.63 -0.36 1.87; C5 -1.56 -0.33 2.49; H6 -1.72 0.69 2.85; H7 -1.02 -0.94 3.22; C8 1.17 0.69 2.69; H9 0.77 0.25 3.60; H10 2.22 0.46 2.47; C11 0.55 1.79 2.11; H12 1.11 2.44 1.44; H13 -0.35 2.23 2.54; C14 0.58 -1.98 1.69; H15 0.80 -1.65 2.71; C16 1.81 -2.44 0.98; H17 2.72 -2.33 1.59; C18 1.53 -3.78 0.44; H19 2.58 -5.02 0.66; C20 0.33 -4.29 1.14; H21 0.29 -5.30 1.57; C22 -0.34 -3.16 1.72; H23 -1.05 -3.27 2.54; Rh(s) -0.33 1.76 -1.58; Rh(s) 0.20 -0.85 -1.59; Rh(s) 2.02 0.88 -0.86; Rh(s) -2.43 1.36 -0.09; Rh(s) -2.00 -1.25 -0.11; Rh(s) 2.57 -1.71 -0.84; Rh(s) 0.75 -3.49 -1.57; Rh(s) 3.08 -4.44 -0.74; Rh(s) -1.39 -3.88 -0.10; O(l) -3.17 2.45 2.54; O(l) -3.48 -4.42 2.01; C(l) 4.99 -1.27 1.47"}}, "notes": ["The clean face's top is no saddle.", "In RPBE the reactant lies above the free molecule at this structure, so barriers and rates from that state mean little there."], "doubts": ["Some of these results are doubtful; see the notes after them."], "notes_on_the_results": {"doubts": ["Rh(C2H4)2(Cp)* has a ring that lies on the surface, and holds its Rh by only one carbon, so it's well on the way to splitting.", "In rev-vdW-DF2 3 of 7 starts of Rh(C2H4)2(Cp)* didn't stay as they were. The lowest of those became Rh(C2H4)(Cp)* + C2H4*, 0.79 eV below the given state, which may be short-lived.", "Rh(C2H4)2(Cp)* on the clean face has a ring that lies on the slab, and holds its Rh by only one carbon, so it's well on the way to splitting.", "In rev-vdW-DF2 3 of 4 starts of Rh(C2H4)2(Cp)* on the clean face didn't stay as they were. The lowest of those became Rh(C2H4)* + (Cp)* + C2H4*, 1.59 eV below the given state, which may be short-lived."]}, "run_times": ["a search for a fragment's layers with the learned potential PET-MAD (192 atoms): 8,826 s on 16 vCPUs (AMD EPYC).", "anneals by molecular dynamics, and relaxations with a learned potential, and not DFT (146 atoms): 90 s on one shared H100.", "relaxations with a learned potential, and not DFT (146 atoms): 2 s on one shared H100.", "rev-vdW-DF2 relaxation of a slab in our DFT code, 4 runs (146 atoms): 480 to 1,630 s each on 16 vCPUs (AMD EPYC, Intel Xeon).", "rev-vdW-DF2 single point on a slab in our DFT code, with a search for lower electronic states, 3 runs (146 to 169 atoms): 99 to 700 s each on 16 vCPUs (AMD EPYC, Intel Xeon).", "a search for a fragment's poses with the learned potential PET-MAD (143 atoms): 2,230 s on 16 vCPUs (AMD EPYC).", "a search for a step's saddles with the learned potential PET-MAD, 2 runs (143 to 169 atoms): 2,086 to 4,230 s each on 16 vCPUs (AMD EPYC, Intel Xeon).", "a search for a fragment's poses among spectators with the learned potential PET-MAD (169 atoms): 2,204 s on 16 vCPUs (Intel Xeon).", "rev-vdW-DF2 search for a saddle and its ends in our DFT code, with the learned potential PET-MAD choosing the steps (169 atoms): 2,894 s on 16 vCPUs (Intel Xeon).", "r²SCAN+rVV10 single point on a slab in our DFT code, with a search for lower electronic states, 2 runs (146 to 169 atoms): 263 to 286 s each on 16 vCPUs (AMD EPYC).", "optB88-vdW single point on a slab in our DFT code, with a search for lower electronic states, 2 runs (146 to 169 atoms): 122 to 268 s each on 16 vCPUs (Intel Xeon).", "RPBE single point on a slab in our DFT code, with a search for lower electronic states, 2 runs (146 to 169 atoms): 69 to 132 s each on 16 vCPUs (AMD EPYC).", "rev-vdW-DF2 force constants of an adsorbate by finite differences in our DFT code, 4 runs (169 atoms): 1,350 to 1,746 s each on 16 vCPUs (AMD EPYC)."]}